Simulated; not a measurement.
{"formula": "MgS", "space_group": "F-43m", "property": "point defect", "of": {"defect": "interstitial H"}, "method": {"name": "r²SCAN supercell at one k-point, searched from several starting structures in PBEsol, corrected for its size, and set against HSE06's band edges", "program": "VASP 6.6.1, with our DFT code for the band edges and the permittivity, and pydefect 0.10.1 for the correction", "known_error": "Hydrogen's levels were 0.07 eV from measured ones on average in eight semiconductors, though in wide gaps it came out deep where a shallow state is also seen; formation energies were 0.5 eV off for Schottky and Frenkel pairs, nearly all in halides, and a like calculation of neutral oxygen vacancies was 0.8 eV off."}, "notes": ["Charges from +1 to −1 were calculated, in a supercell of 54 atoms whose images lie 12.0 Å apart. There, at one mean-value k-point, away from Γ, VASP relaxed eleven defect structures with PBEsol, and then, with r²SCAN, the best at each charge that the defect held. A relaxation stops, often at its first step in the second functional, once it is predicted to gain under 4 meV more in the first or 8 meV in the second, and that gain is counted. One that runs out of steps may have up to 50 meV left. The size correction (after Kumagai and Oba) uses a static permittivity of 6.2.", "Aligned by the mean electrostatic potential, HSE06's valence-band top lies 0.44 eV below r²SCAN's, and its conduction-band bottom 0.04 eV below r²SCAN's, whose gap is 4.13 eV with the supercell's settings. Unless it is said below, a deep level stays put while those edges move, so its depth changes by that edge's shift.", "The remaining notes are on the crystal's structure and ground state.", "The gap in r²SCAN is typically 20 to 30% too narrow, by our tests."], "caution": "Some of these results are doubtful; see the notes after them.", "structure": {"cell": {"a": 5.663}, "sites": [["Mg", "4a", 0, 0, 0], ["S", "4c", 0.25, 0.25, 0.25]], "relaxed_in": "r²SCAN", "starting_structure": "a calculated one from the Open Quantum Materials Database"}, "values": {"host_band_gap_eV": 4.53, "stable_charges": [1, -1], "transition_levels": [{"charges": "+1/-1", "above_valence_band_eV": 2.52, "below_conduction_band_eV": 2.0}], "formation_energy_with_fermi_level_at_valence_band_top_eV": {"+1": -0.21, "0": 2.83, "-1": 4.84}, "formation_energy_with_fermi_level_in_mid_gap_eV": 2.06, "growth_for_these_energies": {"favours_the_defect": "most", "chemical_potentials_from_elements_at_0_K_eV": {"H": -0.71}, "in_equilibrium_with": ["H₂ gas at 1000 K and 1 bar"]}}, "ground_state": {"method": "r²SCAN", "program": "our DFT code", "energy_above_hull_meV_per_atom": 31, "magnetic_order": "none"}, "notes_on_the_results": {"notes": ["The level (+1/−1) takes more than one electron at once (negative U), and there the charge 0 lies 0.51 eV higher.", "At a charge of +1, it has 1 S at 1.37 Å. At a charge of −1, it has 4 Mg at 2.13 to 2.16 Å.", "H₂ is taken as no richer than at 1000 K and 1 bar, and all else is at 0 K. Steam and hydrogen's other gaseous compounds are counted only as solids at 0 K, so in a crystal that hydrogen reduces easily the true formation energy is higher. With the Fermi level less than 0.21 eV above the valence-band top its energy is below zero, so it would form until it had pushed the Fermi level back.", "Only the nearest neighbours are listed, so longer bonds may be left out. HSE06 often makes so wide a gap too narrow, by a few tenths of an eV or, in the widest, by over 2 eV, so levels may lie further from one edge or both than is given, and one just inside the true gap may be missed. The edges' error also passes into the formation energies of charged states, and of those with a shallow or localised carrier.", "The remaining notes are on the crystal's structure and ground state.", "The crystal lies 31 meV per atom above another structure of this formula, a measured one (COD 9008672) in space group Fm-3m."]}, "run_times": {"this_property": ["Our DFT code, r²SCAN single point (2 atoms, 6×6×6 k-mesh): 3 s on 4 vCPUs (Intel Xeon Platinum 8488C).", "Our DFT code, HSE06 single point with band energies (2 atoms, 5×5×5 k-mesh, bands at 2 k-points): 6 s on 16 vCPUs (AMD EPYC).", "Our DFT code, r²SCAN single point with band energies (2 atoms, 7×7×7 k-mesh, bands at 4 k-points): 3 s on 4 vCPUs (AMD EPYC 9R45).", "Our DFT code, r²SCAN DFPT Γ-point phonons, permittivity and Born charges with their ground state (2 atoms, 6×6×6 k-mesh, further k-points of its own for the field's response): 6 s on 4 vCPUs (Intel Xeon 6975P-C).", "pydefect, finite-size charge corrections, 11 runs: 2 s each on 4 vCPUs (AMD EPYC), summing to 22 s.", "Its runs, timed or not, include those on the perfect crystal, and any on an element, but not those behind its hull of competing phases."]}}